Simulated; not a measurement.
{"formula": "CuAl5S8", "space_group": "F-43m", "property": "surface energy and band edges", "of": {"face": "(3 1 1)", "terminations": ["Cu, with Al at 0.47 Å, 2 S (out of 3 S) at 1.19 Å and Al at 1.90 Å beneath it as cut", "S (out of 3 S), with S at 0.12 Å, Al at 0.40 Å, 2 Al at 0.84 Å and S at 1.40 Å beneath it as cut"]}, "method": {"name": "r²SCAN on a slab", "program": "dft"}, "notes": ["The cut isn't flat, but goes round some atoms.", "The cut breaks 9.7 Al–S (2.30 to 2.48 Å) and 3.7 Cu–S (2.27 Å) bonds per nm², for the two new faces together.", "The slab's two sides differ, so its energy and stress are their means, and any pair of numbers is in the order of the terminations.", "The slab is bare and stoichiometric. A learned potential (PET-OMat) chose its cut.", "The remaining notes are on the crystal's structure and ground state.", "r²SCAN puts Cu's and Ag's filled d levels too high, so such a compound's gap is typically 0.6 to 1.1 eV too narrow, and can close."], "caution": "Some of these results are doubtful; see the notes after them.", "structure": {"cell": {"a": 9.956}, "sites": [["Cu", "4a", 0, 0, 0], ["Al", "4c", 0.25, 0.25, 0.25], ["Al", "16e", 0.6317, 0.6317, 0.6317], ["S", "16e", 0.3832, 0.3832, 0.3832], ["S", "16e", 0.8683, 0.8683, 0.8683]], "relaxed_in": "r²SCAN", "starting_structure": "a calculated one from the Materials Project", "slab": {"atoms": 84, "thickness_A": 18.0, "surface_cell": {"a": 7.04, "b": 12.19, "gamma": 106.8}}}, "values": {"mean_surface_energy_J_per_m2": null, "ionisation_energy_eV": null, "electron_affinity_eV": null}, "ground_state": {"method": "r²SCAN", "program": "dft", "energy_above_hull_meV_per_atom": 0, "magnetic_order": "none"}, "notes_on_the_results": {"notes": ["As cut, the slab has an electric field inside, from a polar cut or from charge that passes between its sides, and it wasn't relaxed. Another termination of this face needn't have one. Such a field tilts a slab's levels, and makes its energy depend on its thickness. So its figures are unreliable, and none is given as a value."], "on_the_method": {"known_error": "None applies, since it gives no value."}}, "run_times": {"this_property": ["The learned potential PET-OMat, first guess at the structure, which DFT may not use (14 atoms): 23 s on 4 vCPUs (AMD EPYC).", "The learned potential PET-OMat, screening and relaxations of candidate slabs, 4 runs (at most 128 atoms): from 57 s (1 face) to 6.2 min (8 faces) on 16 vCPUs, summing to 11 min.", "r²SCAN single point, 20 runs: from 12 s (42 atoms, 9 k-points, cell with vacuum) to 6.9 min (112 atoms, 30 k-points, cell with vacuum) on 16 vCPUs, summing to 42 min.", "r²SCAN single point, 10 runs: from 14 s (14 atoms, 45 k-points) to 6.3 min (14 atoms, 900 k-points) on 4 vCPUs (Intel Xeon), summing to 16 min.", "r²SCAN single point (84 atoms, 6 k-points, cell with vacuum): 4 s on one H100 GPU.", "r²SCAN relaxation in a fixed cell, 5 runs (cell with vacuum): from 39 s (70 atoms, 6 k-points, 5 steps) to 3.9 min (112 atoms, 4 k-points, 8 steps) on 16 vCPUs, summing to 9.9 min.", "r²SCAN relaxation in a fixed cell (42 atoms, 6 k-points, cell with vacuum, 6 steps): 54 s on 4 vCPUs (Intel Xeon 6975P-C).", "r²SCAN single point with band energies, 3 runs (bands at 14 k-points, cell with vacuum): from 66 s (70 atoms, 9 k-points) to 6.7 min (112 atoms, 9 k-points) on 16 vCPUs (Intel Xeon), summing to 12 min.", "r²SCAN single point with band energies, 2 runs (14 atoms, bands at 1 k-point): 6 s (3×3×3 k-mesh) and 10 s (4×4×4 k-mesh) on 4 vCPUs (Intel Xeon).", "HSE06 single point with band energies (14 atoms, 4×4×4 k-mesh, bands at 1 k-point): 21 s on 16 vCPUs (AMD EPYC).", "HSE06 single point, 3 runs (cell with vacuum): from 45 s (42 atoms, 4 k-points) to 4.2 min (70 atoms, 4 k-points) on 16 vCPUs (Intel Xeon), summing to 6.8 min.", "Together these used 23 vCPU-hours and 4 s of an H100.", "These runs were for 7 cuts of its faces together."]}}